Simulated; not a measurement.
{"material": "amorphous Sb₂₅Ge₁₀Se₅₅S₁₀", "nominal_atomic_percent": {"Ge": 10.0, "S": 10.0, "Sb": 25.0, "Se": 55.0}, "how_its_cells_were_made": "A learned potential (a NEP) cooled 6 melts of about 100 atoms (starting temperature 1200 K) at 0.7 K/ps, under 0.3 GPa, and another, PET-MAD, annealed them. VASP, in r²SCAN+rVV10 without spin, then relaxed each glass's atoms and volume at 0 K. The melts were cooled under a load, which was chosen to bring six trial glasses near their measured densities. So fast a quench leaves more disorder than a real glass has, and the composition may really crystallise or unmix.", "cell": "Number 1 of 6. One cell's values scatter about the glass's.", "atoms_in_the_cell": {"Ge": 10, "S": 10, "Sb": 24, "Se": 54}, "structure": {"method": "A learned potential's quench, last relaxed in r²SCAN+rVV10 by our DFT code.", "cubic_cell_side_angstrom": 14.292, "positions_angstrom": {"Ge": [[10.11, 7.39, 2.47], [3.09, 8.27, 6.42], [10.04, 2.91, 10.55], [12.76, 11.8, 13.46], [5.0, 3.83, 1.75], [2.72, 12.8, 2.74], [13.34, 13.24, 2.46], [2.85, 6.13, 3.05], [10.29, 1.6, 3.26], [0.63, 2.48, 7.65]], "S": [[4.35, 5.93, 1.39], [2.28, 11.8, 4.7], [13.62, 1.36, 9.1], [2.41, 4.13, 3.97], [9.65, 6.41, 6.41], [11.62, 2.47, 12.05], [6.35, 6.11, 6.64], [7.38, 11.62, 5.3], [7.17, 3.69, 1.49], [11.92, 13.17, 0.74]], "Sb": [[8.1, 9.88, 0.03], [11.76, 9.41, 7.28], [3.05, 0.9, 10.75], [8.99, 6.56, 12.2], [1.06, 10.7, 7.89], [5.49, 11.99, 0.8], [5.48, 7.63, 11.49], [5.32, 11.76, 10.51], [1.8, 11.85, 11.96], [9.03, 13.88, 12.02], [13.54, 3.26, 10.73], [11.25, 2.64, 6.87], [9.48, 12.57, 4.36], [13.33, 5.18, 2.85], [1.27, 9.94, 3.41], [8.15, 12.11, 7.6], [8.42, 8.55, 5.87], [7.51, 1.21, 1.09], [1.42, 4.48, 13.71], [11.9, 8.53, 12.96], [4.15, 4.6, 7.44], [7.81, 5.23, 8.52], [8.07, 4.92, 5.1], [0.06, 6.99, 9.97]], "Se": [[8.28, 0.75, 4.12], [5.17, 1.16, 7.35], [3.69, 13.61, 12.73], [4.62, 3.08, 12.5], [8.13, 12.45, 0.66], [0.89, 6.93, 2.03], [4.47, 3.3, 4.01], [13.99, 9.81, 13.88], [6.82, 6.74, 13.6], [7.11, 1.15, 12.73], [7.93, 11.77, 10.99], [7.77, 7.92, 10.3], [11.98, 7.89, 10.31], [13.58, 3.92, 6.35], [3.29, 5.04, 12.07], [10.85, 10.9, 12.36], [13.2, 11.06, 3.35], [9.47, 9.86, 8.39], [10.75, 3.72, 4.32], [8.24, 3.03, 7.03], [12.19, 0.35, 4.07], [8.27, 4.1, 11.64], [7.94, 7.39, 3.39], [2.51, 11.04, 1.19], [3.37, 14.15, 6.58], [1.61, 1.26, 5.86], [12.28, 5.42, 0.45], [0.42, 6.69, 12.56], [6.21, 9.73, 1.84], [5.79, 9.82, 8.58], [2.16, 3.54, 9.06], [10.36, 9.47, 1.38], [2.24, 12.81, 9.58], [10.56, 9.8, 4.94], [5.56, 4.35, 9.58], [4.1, 7.71, 4.34], [10.01, 5.45, 1.08], [4.91, 13.63, 2.85], [4.96, 10.02, 12.48], [10.26, 13.33, 6.72], [10.05, 1.78, 0.92], [1.35, 9.28, 10.09], [13.89, 13.2, 11.96], [4.35, 10.33, 6.77], [3.29, 6.91, 8.31], [11.1, 4.31, 8.93], [1.09, 0.15, 2.16], [9.2, 0.9, 9.67], [12.06, 7.21, 3.84], [5.47, 0.65, 9.65], [0.74, 8.61, 6.11], [12.93, 11.61, 7.83], [3.81, 2.31, 0.3], [0.62, 2.22, 12.72]]}}, "density": {"method": "The volume that VASP's r²SCAN+rVV10 gave after the learned potential's quench.", "known_error": "It was about 4% under the measured density in 32 chalcogenide glasses and films.", "g_per_cm3": 4.68}, "thermal_conductivity": {"method": "Calculated by the harmonic theory of Allen and Feldman, in r²SCAN+rVV10 without spin, by our plane-wave PAW DFT code. That relaxed the cell's atoms again at its volume, to 0.003 eV/Å, and found its force constants by perturbation theory, at 300 eV and Γ. They were interpolated to 4×4×4 wavevectors, with the long-ranged forces of the Born charges. A mode's diffusivity sums its couplings to the others by the heat flux, and we gave that sum's delta function a Gaussian's standard deviation of 0.39 meV, which is four spacings of the lower half of the modes. The modes have Bose–Einstein statistics, and the structure is frozen at every temperature. Anharmonicity, the long free paths of sound waves, any electrons' heat and a film's interfaces are left out.", "known_error": "It usually reads low, and it failed its check on changes. For about 35 chalcogenide glasses and films at room temperature, it gave a median of about 0.75 of the measured value, and 0.6 to 1.15 for eight in ten. Most bulk selenides read about 0.7, as did Ge₂Sb₂Te₅, the best-measured film, while one laboratory's films and two Te-rich glasses mostly read high. It followed the changes among bulk Ge–Ga–Se glasses, but among like tellurides it did worse than assuming none. Other temperatures are unchecked, and many such glasses soften or crystallise below 600 K.", "at_300_k_w_per_m_k": 0.161, "along_x_y_and_z_at_300_k_w_per_m_k": [0.179, 0.162, 0.141], "by_temperature_w_per_m_k": {"100 K": 0.145, "150 K": 0.154, "200 K": 0.158, "250 K": 0.16, "300 K": 0.161, "400 K": 0.162, "500 K": 0.163, "600 K": 0.163}}, "dielectric_response": {"method": "Perturbation theory in r²SCAN+rVV10 by our DFT code, on one shifted k-point, with the ions' part from the harmonic modes at Γ. One soft mode can dominate that part in a cell.", "known_error": "These weren't checked against measurements, and defect levels in a quenched cell's gap can inflate them. In 99 chalcogenide cells the electronic constant was a median 6% above that of a method in VASP, and the static one 9%. In this cell, the program warned that the k-points may be too few for this response.", "electronic_dielectric_constant": 8.5, "static_dielectric_constant": 19.1, "mean_born_charges_e": {"Ge": 2.66, "S": -1.9, "Sb": 3.18, "Se": -1.55}}, "run_times": ["r²SCAN+rVV10 relaxation, perturbation theory with a field and Allen–Feldman sums in our DFT code (98 atoms): 924 s on 16 vCPUs (AMD EPYC)."]}